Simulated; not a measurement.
{"formula": "Tl2SiS3", "space_group": "P-1", "property": "point defect", "of": {"defect": "Si vacancy"}, "method": {"name": "r²SCAN+rVV10 supercell at one k-point, searched from several starting structures in PBEsol, corrected for its size, and set against HSE06's band edges", "program": "VASP 6.6.1, with our DFT code for the band edges and the permittivity, and pydefect 0.10.1 for the correction"}, "notes": ["Charges from +2 to −4 were calculated, in a supercell of 48 atoms whose images lie 10.7 Å apart. There, at one mean-value k-point, away from Γ, VASP relaxed 55 defect structures with PBEsol, and then, with r²SCAN+rVV10, the best at each charge that the defect held. A relaxation stops, often at its first step in the second functional, once it is predicted to gain under 4 meV more in the first or 8 meV in the second, and that gain is counted. One that runs out of steps may have up to 50 meV left. The size correction (after Kumagai and Oba) uses a static permittivity of 12 to 22 by axis.", "The remaining notes are on the crystal's structure and ground state.", "The gap in r²SCAN+rVV10 is typically 20 to 30% too narrow, by our tests.", "With spin–orbit coupling a gap in r²SCAN+rVV10 is usually too narrow, so it needn't be nearer the real one than the gap without."], "caution": "Some of these results are doubtful; see the notes after them.", "structure": {"cell": {"a": 6.549, "b": 6.681, "c": 8.328, "alpha": 68.2, "beta": 90.86, "gamma": 68.52}, "sites": [["Tl", "2i", 0.0592, 0.1115, 0.1713], ["Tl", "2i", 0.3112, 0.2574, 0.6098], ["Si", "2i", 0.4538, 0.4318, 0.1789], ["S", "2i", 0.1277, 0.5076, 0.2269], ["S", "2i", 0.2996, 0.7474, 0.5977], ["S", "2i", 0.479, 0.7511, 0.9962]], "relaxed_in": "r²SCAN+rVV10", "starting_structure": "a calculated one from the Materials Project"}, "values": {"host_band_gap_eV": 2.64, "stable_charges": [2, 1, 0, -2, -4], "transition_levels": [{"charges": "+2/+1", "above_valence_band_eV": 0.31, "below_conduction_band_eV": 2.33}, {"charges": "+1/0", "above_valence_band_eV": 0.33, "below_conduction_band_eV": 2.31}, {"charges": "0/-2", "above_valence_band_eV": 1.33, "below_conduction_band_eV": 1.31}, {"charges": "-2/-4", "above_valence_band_eV": 1.65, "below_conduction_band_eV": 0.99}], "formation_energy_with_fermi_level_at_valence_band_top_eV": {"+2": 0.13, "+1": 0.43, "0": 0.76, "-1": 2.53, "-2": 3.41, "-4": 6.71}, "formation_energy_with_fermi_level_in_mid_gap_eV": 0.76, "growth_for_these_energies": {"favours_the_defect": "most", "chemical_potentials_from_elements_at_0_K_eV": {"Si": -2.66}, "in_equilibrium_with": ["elemental S", "solid Tl₄SiS₄ from the Materials Project"]}, "opposite_growth": {"chemical_potentials_from_elements_at_0_K_eV": {"Si": 0.0}, "in_equilibrium_with": ["elemental Si"], "adds_to_formation_energy_eV": 2.66}, "unpaired_electrons": {"+2": 0, "+1": 1, "0": 0, "-2": 0, "-4": 0}}, "ground_state": {"method": "r²SCAN+rVV10", "program": "our DFT code", "energy_above_hull_meV_per_atom": 0, "magnetic_order": "none"}, "notes_on_the_results": {"notes": ["Aligned by the mean electrostatic potential, HSE06's valence-band top lies 0.21 eV below r²SCAN+rVV10's, and its conduction-band bottom 0.18 eV above r²SCAN+rVV10's, whose gap is 2.25 eV with the supercell's settings. These values leave out spin–orbit coupling, which narrows the ground state's gap by 0.13 eV. Unless it is said below, a deep level stays put while those edges move, so its depth changes by that edge's shift.", "The level (0/−2) takes more than one electron at once (negative U), and there the charge −1 lies 0.45 eV higher. The level (−2/−4) takes more than one electron at once (negative U), and there the charge −3 lies 0.12 eV higher with its hole self-trapped (and its self-interaction taken out).", "At a charge of −4, its 4 nearest S (at first 2.08 to 2.18 Å away) move about 0.3 Å outwards. At a charge of −2, its 4 nearest S (at first 2.08 to 2.18 Å away) move by up to 0.4 Å outwards and 0.5 Å inwards, and two S have formed a bond of 2.10 Å. At a charge of 0, one S atom nearby moves 2.0 Å, into the empty site, and then has 2 S at 2.06 Å. At a charge of +1, with one unpaired electron and 57% of the atoms' spin on two S, one S atom nearby moves 2.0 Å, into the empty site, and then has 2 S at 1.99 to 2.06 Å. At a charge of +2, one S atom nearby moves 2.2 Å, into the empty site, and then has 3 S at 1.97 to 2.20 Å.", "The following capture's numbers are only for information, and aren't settled, since one of its two states is never stable. At a charge of −3 the defect can capture an electron from the conduction-band bottom, which frees 1.11 eV. The atoms then move, by 7.4 amu^½ Å in mass-weighted distance, and give 0.55 eV to phonons, so the emission peaks at 0.56 eV. Of that relaxation, 0.18 eV is the correction for the cell's size, mostly for the ions' polarisation beyond it. The motion and its forces are only those within the cell. By the forces that set off that motion, the phonons' mean energy is 21 meV, and so the Huang–Rhys factor is 27. That makes the band 0.25 eV wide at half its height in the cold, and 0.41 eV at 300 K. The two states' parabolas cross 0.14 eV up, which is the classical barrier to capture without light. Any error in HSE06's gap passes into these energies. This capture is at the level (−3/−4), 1.53 eV above the valence-band top and 1.11 eV below the conduction-band bottom. That isn't among the levels above, since the state at a charge of −3 misses being stable by 0.12 eV where it comes nearest. In that state the hole traps itself. 36% of its orbital is on one S, with 25% on one Tl and 13% on another S, up to 5.6 Å away. The first S's 4 bonds to Tl, of 2.79 to 2.90 Å, change by between −0.10 and +0.13 Å.", "At a charge of +2 at least one starting structure didn't settle, or rearranged the whole cell, and is left out. At a charge of −2 or above, the vacancy's holes can bond the anions around it in many ways. So further starting structures brought those anions together, or moved one towards the empty site. The most promising new structures, if any, were also relaxed in r²SCAN+rVV10, and count where it finds them clearly lower. A still lower one isn't ruled out.", "With the Fermi level at the valence-band top, the formation energy is 5.18 eV at a charge of −3. By these runs that charge is never stable.", "With the Fermi level less than 0.96 eV below the conduction-band bottom its energy is below zero, so it would form until it had pushed the Fermi level back.", "The size correction reaches 2.2 eV, so the energy at a charge of −4 is less sure. The charge +1 is stable by only 0.01 eV, which is within this method's error, so it may not be stable at all. At a charge of +2 it has in effect become S on Si's site beside a vacancy of S. No barrier to that change was calculated, so a plain vacancy may persist, with other levels. Only the nearest neighbours are listed, so longer bonds may be left out. In such a compound of Tl, HSE06's gap may be too wide as well as too narrow, and the levels' depths err with it. The edges' error also passes into the formation energies of charged states, and of those with a shallow or localised carrier.", "The remaining notes are on the crystal's structure and ground state.", "Learned potentials relaxed some other structures of this formula and put them higher, and DFT didn't calculate them, so one may still be lower."], "on_the_method": {"known_error": "This sort of defect wasn't checked systematically, but donors' levels deeper than 0.1 eV were 0.4 eV from measured ones on average, and anion vacancies' 0.6 eV; formation energies were 0.5 eV off for Schottky and Frenkel pairs, nearly all in halides, and a like calculation of neutral oxygen vacancies was 0.8 eV off."}}, "run_times": {"this_property": ["Our DFT code, r²SCAN single point (12 atoms, 36 k-points): 9 s on 4 vCPUs (AMD EPYC).", "Our DFT code, r²SCAN single point (12 atoms, 120 k-points): 8 s on 16 vCPUs (AMD EPYC).", "Our DFT code, r²SCAN single point with band energies, 2 runs (12 atoms, 36 k-points): 6 s (bands at 53 k-points) and 10 s (bands at 102 k-points) on 16 vCPUs (AMD EPYC).", "Our DFT code, r²SCAN single point with band energies, 2 runs (12 atoms, 36 k-points): 12 s (bands at 15 k-points) and 16 s (bands at 30 k-points) on 4 vCPUs (AMD EPYC).", "Our DFT code, HSE06 single point with band energies (12 atoms, 36 k-points, bands at 4 k-points): 2.4 min on 16 vCPUs (AMD EPYC).", "Our DFT code, r²SCAN single point with band energies (12 atoms, 60 k-points, bands at 4 k-points): 11 s on 4 vCPUs (AMD EPYC).", "Our DFT code, r²SCAN DFPT Γ-point phonons, permittivity and Born charges with their ground state (12 atoms, 48 k-points, further k-points of its own for the field's response): 44 s on 16 vCPUs (AMD EPYC).", "Our DFT code, r²SCAN DFPT Γ-point phonons with their ground state (12 atoms, 210 k-points): 83 s on 16 vCPUs (AMD EPYC).", "pydefect, finite-size charge corrections, 54 runs: 2 to 6 s each on 4 vCPUs, summing to 2.3 min.", "Its runs, timed or not, include those on the perfect crystal, and any on an element, but not those behind its hull of competing phases."]}}